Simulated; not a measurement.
{"formula": "Mg2SiO4", "space_group": "Imma", "property": "band gap under pressure", "method": {"name": "r²SCAN, from cells of slightly less and more volume with the shape and atoms relaxed, at 0 K", "program": "dft", "known_error": "In our tests of r²SCAN on nine mostly stiff crystals without moments, the gap's dE/d ln V was on average 1.0 eV from the measured one and its dE/dP 7 meV per GPa, though a soft crystal's error per GPa can be many times that."}, "notes": ["The remaining notes are on the crystal's structure and ground state.", "The measured crystal that matches it was made under high pressure, and may be only metastable at normal pressure.", "A real form can lie above another if it is made at high pressure or temperature. DFT can also misrank two forms, as r²SCAN puts rutile above anatase, and hcp Co above bcc.", "The gap in r²SCAN is typically 20 to 30% too narrow, by our tests."], "structure": {"cell": {"a": 5.701, "b": 11.438, "c": 8.249}, "sites": [["Mg", "4a", 0, 0, 0], ["Mg", "4e", 0, 0.25, 0.029], ["Mg", "8g", 0.25, 0.6276, 0.25], ["Si", "8h", 0, 0.1198, 0.3831], ["O", "4e", 0, 0.25, 0.2829], ["O", "4e", 0, 0.25, 0.7826], ["O", "8h", 0, 0.0098, 0.2553], ["O", "16j", 0.239, 0.1227, 0.4926]], "relaxed_in": "r²SCAN", "starting_structure": "a measured one from the Crystallography Open Database"}, "values": {"gap_slope_with_pressure_meV_per_GPa": 39.7, "gap_slope_with_log_volume_eV": -6.79, "least_direct_gap_slope_with_log_volume_eV": -6.64, "hydrostatic_bulk_modulus_GPa": 171}, "measured": ["The measured bulk modulus is 170.2 GPa, at room temperature, by resonant ultrasound spectroscopy, on a sintered polycrystal (Isaak et al., Physics of the Earth and Planetary Interiors, 2007).", "Crystals usually soften as they warm, so a modulus that is measured at room temperature tends to lie below the true one at 0 K.", "Measured: bulk modulus 166 GPa (β (modified spinel), with K' = 4).", "Measured: bulk modulus 167 GPa (wadsleyite, anhydrous, K' = 4.3).", "Measured: bulk modulus 174 GPa (Brillouin scattering)."], "ground_state": {"method": "r²SCAN", "program": "dft", "energy_above_hull_meV_per_atom": 38, "band_gap_eV": 5.59, "magnetic_order": "none"}, "notes_on_the_results": {"notes": ["With 2% less and more volume (steps of 0.02 in ln V), and the shape and atoms relaxed, the pressure changes by +3.58 and −3.27 GPa, which is a bulk modulus of 171 GPa. Each 1% of volume changes a by 0.29%, b by 0.29% and c by 0.42%.", "The r²SCAN gap changes by +137 meV when squeezed and by −134 meV when stretched, so dE/d ln V is −6.79 eV and dE/dP is 39.7 meV per GPa.", "The least direct gap changes by +134 meV when squeezed and by −131 meV when stretched, so its dE/d ln V is −6.64 eV and its dE/dP is 38.8 meV per GPa.", "The remaining notes are on the crystal's structure and ground state.", "The crystal lies 38 meV per atom above another structure of this formula, a measured one (COD 9014297) in space group Pnma."]}, "run_times": {"this_property": ["r²SCAN relaxation in a fixed cell, 6 runs (28 atoms, 160 k-points): from 15 s (1 step) to 1.8 min (5 steps) on 16 vCPUs (Intel Xeon), summing to 5.8 min.", "r²SCAN single point with band energies, 3 runs (28 atoms, 32 k-points, bands at 37 k-points): 4 to 13 s each on 16 vCPUs, summing to 21 s.", "Together these used 98 vCPU-minutes."]}}